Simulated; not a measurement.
{"formula": "SnV2O6", "space_group": "P-31m", "property": "dielectric response", "method": {"name": "r²SCAN+U (U = 1 eV on V) finite displacements for the vibrations and the Born charges, by forces and Berry phases, and HSE06 perturbation theory for the electronic permittivity, at 0 K, in its magnetic order", "program": "dft", "known_error": "In our tests of this method on magnetic insulators in which HSE06 gave a value, most of them with a U, the electronic permittivity was typically 5% from the measured one (12 crystals, whose mean errors reached 10%), and the static one typically 7% (15, many measured at room temperature, whose mean errors reached 21%)."}, "notes": ["Perturbation theory here doesn't take r²SCAN with spin, so the electronic permittivity is HSE06's, on the same structure.", "HSE06, or a U, can also open a gap in a crystal that is really a metal, and an insulator's response then doesn't apply to it.", "The indices and the reflectance, at normal incidence, hold well below the gap and above the vibrations, and the polarisability is by Clausius and Mossotti's relation. A single permittivity is a mean over directions, and the single index and the reflectance follow from the mean electronic permittivity. The principal indices are listed lowest first, and the birefringence is their spread.", "Tensors have x along a and y in the plane of a and b.", "The listed frequencies are harmonic, at Γ and transverse, with each degenerate set given once. Stability away from Γ wasn't calculated.", "The static permittivity is for a cell that keeps its shape, so it leaves out any part from a piezoelectric strain.", "The remaining notes are on the crystal's structure and ground state.", "Without a U, r²SCAN can turn an insulating oxide or halide with moments into a metal.", "r²SCAN can give a metal moments that are too large, or that the real one lacks, and can choose the wrong order."], "caution": "Some of these results are doubtful; see the notes after them.", "structure": {"cell": {"a": 4.873, "c": 4.545}, "sites": [["Sn", "1a", 0, 0, 0], ["V", "2d", "1/3", "2/3", 0.5], ["O", "6k", 0.3454, 0, 0.2658]], "relaxed_in": "r²SCAN", "starting_structure": "a calculated one, made by putting other elements into a structure from the Materials Project or the Crystallography Open Database and relaxing it with the learned potential PET-OMat"}, "values": {"static_permittivity": 24.9, "electronic_permittivity": 5.67, "ionic_permittivity": 19.2, "refractive_index": 2.38, "principal_refractive_indices": [2.181, 2.448, 2.501], "birefringence": 0.32, "reflectance_below_the_gap": 0.167, "electronic_polarisability_Å3_per_formula_unit": 13.7, "static_permittivity_tensor": [[23.8, 0, -8.1], [0, 28.5, 0], [-8.1, 0, 22.3]], "electronic_permittivity_tensor": [[5.25, 0, -0.6], [0, 6.25, 0], [-0.6, 0, 5.49]], "born_charges_e": [{"site": "Sn", "mean": 5.23, "tensor": [[5.86, 0, 0.68], [0, 5.04, 0], [0.31, 0, 4.79]]}, {"site": "V", "mean": 5.16, "tensor": [[4.31, 1.11, -1.36], [1.34, 6.22, -0.41], [-1.12, -0.81, 4.95]]}, {"site": "O1", "mean": -2.31, "tensor": [[-1.94, -1.09, 0.02], [-1.0, -2.36, -0.22], [0.29, 0.23, -2.62]]}, {"site": "O2", "mean": -2.77, "tensor": [[-2.22, 1.08, 0.34], [1.06, -2.73, 0.18], [0.03, 0.26, -3.35]]}, {"site": "O3", "mean": -2.7, "tensor": [[-3.07, -0.35, 0.66], [-0.66, -3.65, 0.14], [0.64, 0.02, -1.38]]}], "infrared_active_frequencies_cm-1": [192, 196, 230, 241, 254, 270, 302, 310, 334, 335, 358, 388, 418, 433, 442, 486, 494, 528, 560, 595, 616, 654, 700, 715], "permittivity_that_each_adds": [0.03, 3.65, 0.62, 0.69, 1.52, 0.64, 3.89, 1.66, 1.61, 0.02, 0.03, 0.01, 0.94, 0.29, 1.1, 0.48, 0.36, 0.05, 1.02, 0.23, 0.22, 0.05, 0.08, 0.02], "other_optical_frequencies_cm-1": [103, 122, 144, 159, 184, 237, 276, 277, 295, 336, 373, 377, 380, 419, 432, 445, 450, 474, 485, 502, 523, 562, 578, 622, 628, 694, 739], "highest_polar_longitudinal_frequency_cm-1": 810}, "ground_state": {"method": "r²SCAN", "program": "dft", "energy_above_hull_meV_per_atom": 52, "magnetic_order": "ferromagnetic"}, "notes_on_the_results": {"notes": ["In r²SCAN the gap is under 0.3 eV, so the crystal was relaxed again in r²SCAN+U, with a U of 1 eV on V. These results are for that crystal, and the structure that is given is the one from which it began. The new cell is 0.7% larger, with the space group C2/c, and its gap on the k-mesh is 0.63 eV. Any axes, sites and symmetries in these results are that group's.", "Of the 19.2 that the ions add to the mean permittivity, 3.89 comes from the vibration at 302 cm⁻¹ (kinetic energy 71% O and 23% V), 3.65 from that at 196 cm⁻¹ (48% O and 44% Sn) and 1.66 from that at 310 cm⁻¹ (72% O and 28% V). The polar vibrations' mean frequency, weighted by what each adds and taken over inverse squares, is 279 cm⁻¹.", "The lowest optical vibration's kinetic energy is 63% Sn and 29% V, and the highest one's 100% O.", "In r²SCAN+U the crystal relaxed again into space group C2/c. So the given structure's own values may differ.", "The crystal has no gap in r²SCAN, and a separate run found one of 1.25 eV in HSE06. That gap is without spin–orbit coupling, which could narrow or close it.", "Where the gap without exact exchange is narrow or closed, as it is here, HSE06's electronic permittivity can be far off.", "For comparison, the crystal was relaxed again and calculated wholly in PBEsol, with a U of 2.4 eV on V. Against the new cell's, its volume there is 0.1% smaller. That gives a mean electronic permittivity of 8.67 and a static one of 28.1, with the lowest vibration at 99 cm⁻¹. That relaxation, and any run in PBEsol with phonons or Berry phases, count in this record's times, but not in its values.", "The remaining notes are on the crystal's structure and ground state.", "A distortion to a lower symmetry strains the crystal by up to 1.2% and shifts atoms by up to 0.06 Å, which is averaged out in the structure that is given."]}, "run_times": {"this_property": ["r²SCAN+U single point, 8 runs (18 atoms, spin-polarised): from 11 s to 46 s (both of those: 45 k-points) on 4 vCPUs (AMD EPYC), summing to 3.4 min.", "r²SCAN+U single point (18 atoms, 256 k-points, spin-polarised): 13 s on 16 vCPUs (AMD EPYC).", "r²SCAN+U search for the lowest filling of the orbitals, 3 runs (18 atoms, 18 k-points, spin-polarised, light settings): 16 s to 3.0 min each on 4 vCPUs (AMD EPYC), summing to 4.3 min.", "r²SCAN+U relaxation, 4 runs (18 atoms, spin-polarised): from 8 s (96 k-points, 2 steps) to 32 s (96 k-points, 9 steps) on 16 vCPUs (AMD EPYC), summing to 78 s.", "r²SCAN+U single point with band energies, 2 runs (18 atoms, 245 k-points, spin-polarised): 12 s (bands at 25 k-points) and 29 s (bands at 195 k-points) on 16 vCPUs (AMD EPYC).", "r²SCAN+U finite-difference Γ-point phonons with their ground state (18 atoms, 245 k-points, spin-polarised): 24 min on 16 vCPUs (AMD EPYC).", "r²SCAN+U single point with Berry-phase polarisation, 28 runs (18 atoms, 288 k-points, spin-polarised): 95 s to 3.4 min each on 16 vCPUs (AMD EPYC), summing to 80 min.", "HSE06 single point (18 atoms, 45 k-points, spin-polarised): 3.1 min on 16 vCPUs (AMD EPYC).", "HSE06 DFPT permittivity and Born charges with their ground state (18 atoms, 45 k-points, spin-polarised): 30 min on 32 vCPUs (AMD EPYC).", "PBEsol+U single point, 4 runs (18 atoms, spin-polarised): from 6 s (32 k-points, light settings) to 15 s (45 k-points) on 4 vCPUs (AMD EPYC), summing to 41 s.", "PBEsol+U single point (18 atoms, 256 k-points, spin-polarised): 15 s on 16 vCPUs (AMD EPYC).", "PBEsol+U search for the lowest filling of the orbitals, 2 runs (18 atoms, 18 k-points, spin-polarised, light settings): 9 to 80 s each on 4 vCPUs (AMD EPYC).", "PBEsol+U relaxation, 2 runs (18 atoms, spin-polarised): 13 s (245 k-points, 2 steps) and 21 s (96 k-points, 11 steps) on 16 vCPUs (AMD EPYC).", "PBEsol+U single point with band energies, 2 runs (18 atoms, 245 k-points, spin-polarised): 11 s (bands at 25 k-points) and 26 s (bands at 195 k-points) on 16 vCPUs (AMD EPYC).", "PBEsol+U DFPT Γ-point phonons, permittivity and Born charges with their ground state (18 atoms, 245 k-points, 384-point k-mesh for the field's response in a reduced basis, spin-polarised): 24 min on 32 vCPUs (AMD EPYC).", "Together these used 59 vCPU-hours."]}}